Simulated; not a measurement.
{"formula": "HgMn2SnCl8", "space_group": "P2/m", "property": "orbital make-up of the electronic states", "method": {"name": "r²SCAN+U+rVV10 (U = 1.7 eV on Mn), with Löwdin's projections of the states", "program": "our DFT code", "known_error": "In our tests on eleven compounds of Cr to Ni, VASP's U, which acts on other orbitals than our DFT code's, gave the d states 1 to 9 points more of the valence edge, in one made the lowest empty state another band's, and moved the d states' centre up by up to 0.4 eV and the anion's p down by up to 0.6 in the five where those were compared, while another choice of orbitals often changes a share by 10 to 60% of itself."}, "notes": ["Our DFT code projects the states on free atoms' orbitals, made orthogonal by Löwdin's method, and our own script averages over energy, so counts and shares are approximate.", "A shell's centre is the mean energy of the middle 80% of its filled states, over all its element's atoms, and its marks are the means around their 10% and 90% points. Its count includes its share of the bonds, so a formally empty shell has one too.", "Energies are from the valence-band top, and states are counted down to −12 eV, or −17 for Hg 5d, Sn 5s, Sn 5p and Cl 3p. A shell may have gaps between its marks, so its centre is a mean and needn't be a level. Weight in a distant band can pull a mark far out, and the centre too.", "The U lowers the filled states of the shell that it acts on and raises the empty ones, so these figures depend on its size.", "The shares of the highest filled and the lowest empty state are means over any states that are degenerate with them. Those within 0.3 eV can differ, since a flatter band nearby can outweigh that state.", "These states are calculated without spin–orbit coupling, which would split Hg 5d and Sn 5p.", "The remaining notes are on the crystal's structure and ground state.", "In our tests on five chlorides and bromides, the gap in r²SCAN with a U was up to 1.5 eV too narrow.", "r²SCAN+U+rVV10 can choose the wrong magnetic order, or give one to a crystal that really has none."], "caution": "Some of these results are doubtful; see the notes after them.", "structure": {"cell": {"a": 6.023, "b": 7.757, "c": 6.373, "beta": 90.37}, "sites": [["Hg", "1a", 0, 0, 0], ["Mn", "2l", 0.5, 0.2439, 0.5], ["Sn", "1b", 0, 0.5, 0], ["Cl", "2m", 0.2653, 0, 0.6481], ["Cl", "2n", 0.2752, 0.5, 0.6404], ["Cl", "4o", 0.2615, 0.2372, 0.1694]], "relaxed_in": "r²SCAN+U+rVV10 (U = 1.7 eV on Mn)", "starting_structure": "a calculated one from the Alexandria database"}, "values": {"filled_shells": {"Hg 5d": {"electrons_per_atom": 10.0, "centre_eV": -6.4, "lower_mark_eV": -6.8, "upper_mark_eV": -4.5}, "Mn 3d": {"electrons_per_atom": 5.2, "centre_eV": -3.54, "lower_mark_eV": -4.8, "upper_mark_eV": -1.5}, "Sn 5s": {"electrons_per_atom": 2.0, "centre_eV": -4.57, "lower_mark_eV": -8.0, "upper_mark_eV": -0.2}, "Sn 5p": {"electrons_per_atom": 1.3, "centre_eV": null, "lower_mark_eV": null, "upper_mark_eV": -2.4}, "Cl 3p": {"electrons_per_atom": 5.6, "centre_eV": -2.98, "lower_mark_eV": -5.1, "upper_mark_eV": -1.5}}, "shares_within_0.3_eV_of_the_valence_band_top_percent": {"Cl 3p": 61, "Sn 5s": 30, "Mn 3d": 5, "the rest": 2}, "shares_within_0.3_eV_of_the_conduction_band_bottom_percent": {"Cl 3p": 30, "Mn 3d": 5, "the rest": 65}, "shares_of_the_highest_filled_state_percent": {"Cl 3p": 63, "Sn 5s": 30, "Mn 3d": 5, "the rest": 2}, "shares_of_the_lowest_empty_state_percent": {"Cl 3p": 27, "Mn 3d": 2, "Sn 5s": 2, "the rest": 69}}, "ground_state": {"method": "r²SCAN+U+rVV10", "program": "our DFT code", "energy_above_hull_meV_per_atom": 71, "magnetic_order": "antiferromagnetic"}, "notes_on_the_results": {"notes": ["Part of Sn 5p lies far down, among the s bands, which pull its lower mark down to −15.4 eV, and can pull its centre too, which comes out at −5.79 eV, so neither is given as a value.", "The rest of the states lies in shells that aren't named, such as most elements' outer s, or in no orbital, as between the atoms. At the conduction-band bottom it is so large that the named shells are a poor description. Most metals' empty p shells aren't projected on, so their neighbours' counts and shares take in part of that weight."]}, "run_times": {"this_property": ["Our DFT code, r²SCAN+U+rVV10 single point with density of states (24 atoms, 36 k-points, 7×7×7 k-mesh for the density of states, spin-polarised): 2.1 min on 16 vCPUs (Intel Xeon)."]}}